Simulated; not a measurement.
{"formula": "ScCoAs", "space_group": "P-62m", "property": "plasma frequency and Fermi velocity", "method": {"name": "r²SCAN", "program": "The DFT code and BoltzTraP2 26.3.1", "known_error": "In our tests on 28 metals, its plasma frequencies missed the measured ones by 13% in the median and were mostly too high, most of all in the magnets Fe and FeSn, at 1.7 and 2.6 times the measured."}, "notes": ["BoltzTraP2 interpolated the bands from 168 irreducible k-points. The sums over the Fermi surface are at 300 K, without spin–orbit coupling. The plasma frequency is Drude's, unscreened. All electrons are taken to have one mean free path λ, which isn't calculated. Correlations that make electrons heavier are left out.", "These are the figures of the magnetic order that is given, and can change much with that order.", "The remaining notes are on the crystal's structure and ground state.", "r²SCAN puts the magnetic metals Cr, Fe and Co too low in energy beside many of their compounds, so one that has been made can seem unstable, most of all where that element is among its competing phases.", "r²SCAN can give a metal moments that are too large, or that the real one lacks, and can choose the wrong order."], "values": {"plasma_frequency_eV": 1.56, "rms_fermi_velocity_1e5_m_per_s": 2.97, "resistivity_times_mean_free_path_1e-16_ohm_m2": 61.6, "lowest_plasma_frequency_eV": 1.4, "highest_plasma_frequency_eV": 1.83, "resistivity_times_mean_free_path_along_best_axis_1e-16_ohm_m2": 46.2, "resistivity_times_mean_free_path_along_worst_axis_1e-16_ohm_m2": 73.9}, "structure": {"cell": {"a": 6.469, "c": 3.754}, "sites": [["Sc", "3f", 0.412, 0, 0], ["Co", "3g", 0.7569, 0, 0.5], ["As", "1a", 0, 0, 0], ["As", "2d", "1/3", "2/3", 0.5]], "relaxed_in": "r²SCAN", "starting_structure": "a calculated one from the Alexandria database"}, "ground_state": {"method": "r²SCAN", "program": "dft", "energy_above_hull_meV_per_atom": 123, "magnetic_order": "antiferromagnetic"}, "notes_on_the_results": {"notes": ["The plasma frequency is 1.40 eV in the ab plane and 1.83 along c, with a root mean square of 1.56. On their own k-mesh, these sums have 0.16 states per eV and atom at the Fermi level.", "The resistivity times λ is 73.9 × 10⁻¹⁶ Ω m² in the ab plane and 46.2 along c, with a harmonic mean of 61.6."]}, "run_times": {"this_property": ["r²SCAN single point with band energies, 5 runs (18 atoms, 448 k-points, spin-polarised): from 34 s (bands at 32 k-points) to 2.8 min (bands at 320 k-points) on 16 vCPUs, summing to 8.2 min.", "BoltzTraP2, band interpolation and Boltzmann transport, 3 runs (18 atoms, 12 bands): from 3 s (32 irreducible k-points) to 3 s (168 irreducible k-points) on 4 vCPUs (Intel Xeon), summing to 9 s.", "Together these used 2.2 vCPU-hours."]}}